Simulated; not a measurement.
{"formula": "Y3Si2O8Cl", "space_group": "Pnma", "property": "surface energy and band edges", "of": {"face": "(0 1 0)", "termination": "O, with YO at 1.10 Å beneath it as cut"}, "method": {"name": "r²SCAN on a slab, with HSE06 for the band edges that are marked so", "program": "dft", "known_error": "In our tests on ten faces, ionisation energies were on average 0.4 eV off in HSE06 and 0.8 in r²SCAN, and up to 1.1 and 1.7 too low (MgO), and seven faces' affinities 0.3 and 0.4 eV off on average, and up to 0.9 and 1.2; the surface energy is untested."}, "notes": ["The band edges are the crystal's own, and leave out the face's states in the gap.", "The cut breaks 9.4 Y–O (2.21 Å) bonds per nm², for the two new faces together.", "The slab is bare and stoichiometric. A learned potential (PET-OMat) chose its cut and starting positions, from which r²SCAN relaxed it, with its middle held. A reconstruction may have been missed.", "The remaining notes are on the crystal's structure and ground state.", "The gap in r²SCAN is typically 20 to 30% too narrow, by our tests."], "caution": "The crystal's structure or ground state is in some doubt; see the notes after the results.", "structure": {"cell": {"a": 6.854, "b": 17.755, "c": 6.182}, "sites": [["Y", "4c", 0.2074, 0.25, 0.1163], ["Y", "8d", 0.0136, 0.5903, 0.3725], ["Si", "8d", 0.0225, 0.5997, 0.8785], ["O", "8d", 0.0112, 0.5306, 0.7098], ["O", "8d", 0.0331, 0.6759, 0.725], ["O", "8d", 0.1684, 0.1178, 0.9689], ["O", "8d", 0.1961, 0.5947, 0.0537], ["Cl", "4c", 0.4591, 0.25, 0.7622]], "relaxed_in": "r²SCAN", "starting_structure": "a measured one from the Crystallography Open Database", "slab": {"atoms": 112, "thickness_A": 35.5, "surface_cell": {"a": 6.18, "b": 6.85, "gamma": 90.0}}}, "values": {"surface_energy_J_per_m2": 1.05, "ionisation_energy_eV": 7.72, "electron_affinity_eV": 2.51, "ionisation_energy_hse06_eV": 8.52, "electron_affinity_hse06_eV": 2.21, "gap_at_face_eV": 4.6, "filled_surface_states_above_valence_top_eV": 0.35, "empty_surface_states_below_conduction_bottom_eV": 0.25, "tensile_surface_stress_averaged_over_directions_N_per_m": 0.9, "outer_atoms_move_out_from_slab_middle_A": {"O": -0.09}}, "ground_state": {"method": "r²SCAN", "program": "dft", "energy_above_hull_meV_per_atom": 0, "magnetic_order": "none"}, "notes_on_the_results": {"notes": ["Another cut of this face gives 1.08 J/m².", "The remaining notes are on the crystal's structure and ground state.", "Learned potentials relaxed some other structures of this formula and put them higher, and DFT didn't calculate them, so one may still be lower."]}, "run_times": {"this_property": ["The learned potential PET-OMat, first guess at the structure, which DFT may not use (56 atoms): 11 s on 4 vCPUs (Intel Xeon).", "The learned potential PET-OMat, screening and relaxations of candidate slabs, 4 runs: from 5.6 min (at most 128 atoms, 1 face) to 18 min (at most 200 atoms, 6 faces) on 16 vCPUs (AMD EPYC), summing to 48 min.", "r²SCAN relaxation in a fixed cell, 8 runs (cell with vacuum): from 12 s (56 atoms, 9 k-points, 6 steps) to 74 s (168 atoms, 3 k-points, 11 steps) on 16 vCPUs, summing to 5.9 min.", "r²SCAN single point, 13 runs: from 10 s (56 atoms, 12 k-points, cell with vacuum) to 1.8 min (168 atoms, 8 k-points, cell with vacuum) on 16 vCPUs, summing to 8.5 min.", "r²SCAN single point, 2 runs (56 atoms, 4 k-points, cell with vacuum): 35 to 48 s each on 4 vCPUs (Intel Xeon).", "r²SCAN single point with band energies, 4 runs (cell with vacuum): from 45 s (112 atoms, 12 k-points, bands at 16 k-points) to 3.7 min (168 atoms, 8 k-points, bands at 14 k-points) on 16 vCPUs, summing to 9.5 min.", "r²SCAN single point with band energies, 2 runs (56 atoms, bands at 1 k-point): 34 s (8 k-points) and 40 s (12 k-points) on 4 vCPUs (Intel Xeon).", "HSE06 single point with band energies (56 atoms, 8 k-points, bands at 1 k-point): 28 s on 32 vCPUs (Intel Xeon).", "HSE06 single point, 4 runs (cell with vacuum): from 31 s (56 atoms, 4 k-points) to 2.1 min (112 atoms, 2 k-points) on 16 vCPUs, summing to 5.0 min.", "Together these used 21 vCPU-hours.", "These runs were for 4 cuts of its faces together."]}}